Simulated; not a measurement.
{"formula": "Cs7Fe4Te8", "space_group": "Cc", "property": "a calculation that gave no result", "of": {"calculation": "magnetocrystalline anisotropy", "settings": {"functional": "r2SCAN", "self-consistent": false}}, "method": {"name": "magnetocrystalline anisotropy, for the crystal as relaxed in r²SCAN+rVV10", "program": "dft"}, "notes": ["The remaining notes are on the crystal's structure and ground state.", "r²SCAN's large moments can open a gap in a chalcogenide or pnictide of Fe, Co or Ni that is really a metal, as FeSe is, though a real gap may also be over twice as wide.", "r²SCAN+rVV10 can choose the wrong magnetic order, or give one to a crystal that really has none."], "structure": {"cell": {"a": 20.54, "b": 9.295, "c": 18.146, "beta": 117.91}, "sites": [["Cs", "4a", 0, 0.2326, 0], ["Cs", "4a", 0.0026, 0.2514, 0.2529], ["Cs", "4a", 0.0202, 0.2497, 0.5272], ["Cs", "4a", 0.021, 0.2546, 0.7795], ["Cs", "4a", 0.265, 0.2594, 0.6402], ["Cs", "4a", 0.2663, 0.2469, 0.8815], ["Cs", "4a", 0.2687, 0.2339, 0.4095], ["Fe", "4a", 0.2037, 0.3523, 0.1709], ["Fe", "4a", 0.2153, 0.1307, 0.0624], ["Fe", "4a", 0.3163, 0.3297, 0.1145], ["Fe", "4a", 0.318, 0.1314, 0.2162], ["Te", "4a", 0.1259, 0.03, 0.4387], ["Te", "4a", 0.1269, 0.4931, 0.712], ["Te", "4a", 0.1766, 0.402, 0.018], ["Te", "4a", 0.1794, 0.0825, 0.1838], ["Te", "4a", 0.3425, 0.4031, 0.2678], ["Te", "4a", 0.3534, 0.0625, 0.0958], ["Te", "4a", 0.3963, 0.4969, 0.074], ["Te", "4a", 0.402, 0.0271, 0.8433]], "relaxed_in": "r²SCAN+rVV10", "starting_structure": "a measured one from the Crystallography Open Database"}, "ground_state": {"method": "r²SCAN+rVV10", "program": "dft", "energy_above_hull_meV_per_atom": 0, "magnetic_order": "antiferromagnetic"}, "notes_on_the_results": {"notes": ["The anisotropy is not settled, since the spins' response to spin–orbit coupling comes out unstable. An unstable response may be the method's fault, or the calculated collinear order may be no minimum.", "The remaining notes are on the crystal's structure and ground state.", "The crystal's relaxation began in space group C2/c with 38 atoms in the primitive cell, and didn't keep that symmetry."]}, "run_times": {"this_calculation": ["r²SCAN single point with force-theorem magnetic anisotropy, stopped by an error, 3 runs (38 atoms, 12 k-points, spin-polarised): 12 to 70 min each on 16 vCPUs, summing to 1.8 h."]}}